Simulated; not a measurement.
{"formula": "Mg3Nb6O11", "space_group": "P-3m1", "property": "self-trapping of a carrier as a small polaron", "of": {"carrier": "hole"}, "method": {"name": "r²SCAN supercell at one k-point, searched from several distortions in PBEsol, with the carrier's self-interaction avoided by taking its energy from an orbital of the distorted, neutral cell and its forces from a run with a twentieth of it, and corrected for the cell's size", "program": "VASP 6.6.1, with our DFT code for the permittivities, and pydefect 0.10.1 for the correction", "known_error": "In 34 cases in oxides and halides, of which only three were free holes, it agreed with measurement on whether a carrier traps itself."}, "caution": "Some of these results are doubtful; see the notes after them.", "values": {"trapping_energy_eV": null}, "structure": {"cell": {"a": 6.049, "c": 7.467}, "sites": [["Mg", "1a", 0, 0, 0], ["Mg", "2d", "1/3", "2/3", 0.0765], ["Nb", "6i", 0.1544, 0.8456, 0.653], ["O", "2d", "1/3", "2/3", 0.8123], ["O", "3f", 0.5, 0, 0.5], ["O", "6i", 0.1559, 0.8441, 0.1733]], "relaxed_in": "r²SCAN", "starting_structure": "a measured one from the Crystallography Open Database"}, "ground_state": {"method": "r²SCAN", "program": "our DFT code", "energy_above_hull_meV_per_atom": 0, "magnetic_order": "none"}, "notes_on_the_results": {"notes": ["The supercell has 60 atoms, and its images lie 9.6 Å apart. In that cell, at one mean-value k-point, away from Γ, VASP relaxed five starting distortions with PBEsol. In r²SCAN, at that k-point, the undistorted cell's highest filled orbital is 83% on Nb and 17% on O, counting only what lies within spheres about the atoms. The hole's level is the energy of the highest filled orbital of the distorted, neutral cell.", "Self-trapping energy: not settled, since from one starting structure its level reached the other band edge, which a semilocal gap puts too near, and the method can't follow it there.", "No starting structure that finished left the hole localised.", "The remaining notes are on the crystal's structure and ground state.", "At its size, the gap in r²SCAN is typically 20 to 40% too narrow, by our tests, and can be under half the real one."]}, "run_times": {"this_property": ["Our DFT code, r²SCAN single point (20 atoms, 36 k-points): 5 s on 4 vCPUs (Intel Xeon 6975P-C).", "Our DFT code, r²SCAN DFPT Γ-point phonons, permittivity and Born charges with their ground state (20 atoms, 5×5×5 k-mesh, 5×5×5 k-mesh for the density and further k-points of its own for the field's response): 3.2 min on 4 vCPUs (Intel Xeon Platinum 8488C)."]}}